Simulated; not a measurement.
{"film": "amorphous SnO₂", "gas": "HBr", "bond": "Sn–O", "reaction": "Sn–O + HBr → Sn–Br + H–O", "method": "Plane-wave PAW DFT in VASP 6.6.1, at Γ, in fixed periodic cells with one molecule and no spin. The learned potential PET-MAD, with D3(BJ), proposed paths from each bond's roomiest sides, chose the bonds that DFT repeats, and chose the optimiser's steps. r²SCAN+rVV10 converged every minimum and saddle on its own forces at 400 eV, and relaxed down both sides of each saddle. Vibrations, and the energies that an outcome or a doubt quotes, are also at those settings. The other energies are single points at those structures, at 600 eV and with harder PAW datasets for most non-metals, in r²SCAN+rVV10, r²SCAN, rev-vdW-DF2 and PBE0-D3(BJ), of which the last three may prefer other structures. The top and the products were also tried as a triplet and with opposed spins, in r²SCAN+rVV10.", "cells": "The film is modelled by 6 periodic cells, with no surface, which were chosen from 8 for a low energy and a wide gap. First the learned potential PET-MAD-S 1.6 quenched them from the melt at a median of about 60 K/ps, with springs to keep hot anions from pairing. r²SCAN, in an earlier build of our DFT code, then aged each by keeping whichever of over 100 local disturbances lowered it, and r²SCAN+rVV10 relaxed it to zero stress. This record uses 3 of them, with their atoms relaxed again in VASP.", "atoms_in_a_cell": {"O": 70, "Sn": 35}, "check_against_measurements": "These reactions missed our check against the literature, which is thin, and covers only H₂O and H₂ at Si–O, Ge–O, Si–Si and Si–N. With zero-point energies, r²SCAN+rVV10's lowest energies of reaction were 0.5 to 1.6 eV under four measured enthalpies, in silica, a sodium silicate and amorphous silicon, with one sign right. That mean error of 1.1 eV, or 530% of their size, misses both our first mark of 35% and the looser 0.3 eV that replaced it. Looking afterwards, we found each measured value between our lowest and typical ones, so these quickly made cells' most strained bonds are probably weaker than those that such measurements see. Only two of three measured orders were right, as H₂ came out harder to free from silicon than from its nitride. Two barriers met their mark of 25% on average, which says little: H₂'s release from silicon was 36% too high, and SiO₂'s typical barrier for H₂O matched a value that a model only extrapolates from the growth of cracks.", "known_errors": "In 14 such reactions of small molecules, all four functionals put the top too low against CCSD(T), by 0.16 to 0.23 eV on average (12 to 18%). So their agreement doesn't bound the error, and a rate may be 10³ to 10⁴ times too high at 25 °C, though tunnelling would raise the true one. Their energies of reaction were 0.03 to 0.05 eV off (4 to 8%). At 26 bonds in films, none of them a sulphide or selenide, our second DFT code agreed in r²SCAN+rVV10 to about 0.01 eV (1 to 2%). So did a 2×2×2 mesh, but for In₂O₃ and silicon's Si–Si, where it was 0.05 to 0.08 eV higher (3 to 13%). The search can miss the molecule's lowest pose near a bond, which leaves a barrier too low. The rest is by the learned potential. In a cell twice as wide, tops moved by 0.05 eV on average (3%) and products by 0.08 eV (13%), mostly down. The choice of random bonds leaves a typical value unsure by about 0.2 eV (11% of a top, and 27% of an energy of reaction), and a lowest value depends on these cells' few most strained bonds. The search is less sure in a film with a metal. In three of six such cases, twice the effort found a top or products 0.3 to 0.4 eV lower (about half the lowest values' mean size). It moved medians by up to 0.4 eV (45% of their mean size) for H₂O, and by up to 1.9 eV (160%) for HBr in Al₂O₃, so a large molecule's typical values in a dense film mean little.", "definitions": "The molecule H–Y splits across one of the film's bonds M–X, to give M–Y and X–H. Here M is Sn, X is O, and Y is the molecule's Br. At a metal, Y usually ends among several cations, of which M is only one and needn't be the nearest, so a film's different bonds can give much the same products. Energies over the free gas include the strain of making room in a cell of fixed volume, which a surface would spare, and which can outweigh the bonds' own energies in a dense film or for a large molecule. The molecule reacts alone, inside the film. A second molecule, a surface, a charge or a radical can lower the barrier greatly. Other reactions, as where H goes to an atom that isn't bonded to M, weren't searched, and may be easier or end lower. These products too may lie lower once they have moved further apart. The top is the path's highest saddle, and the barrier counts from the lowest minimum found before it, which is usually the intact molecule near the bond or bound to M. Its way through the film to that minimum isn't included, and may be the slower step. The potential also proposed other forms of the molecule and of the products near the path's two ends, and the ways between those and the path weren't followed. The energy of reaction is that of the products' lowest form found. Where the film relaxed lower once the gas was taken away, energies count from that. Rates are for one bond, by harmonic transition-state theory, with no tunnelling or back reaction. Only the molecule, M, X and X's own H vibrate, none more softly than 60 cm⁻¹. A prefactor goes with the barrier as given, and so holds the zero-point term. The rate at 1 bar is the rate once there times the chance that a molecule is there, in equilibrium with an ideal gas, and free energies have each gas at 1 bar. The film needn't last at these temperatures.", "search": "The cells have 619 such bonds. The potential searched 24 at random, and 24 more whose tops or products were their cell's lowest in a quicker look at the rest. At the random ones it found other bonds reacting too or instead at 7, the molecule splitting at another bond first at 6, products that didn't last at 5, the molecule falling apart once it was put there at 5 and a saddle at 1. Those counts aren't DFT's.", "summary_eV": {"the lowest top over the free gas": {"note": "Of the 7 bonds studied, the molecule falls apart from a start with the bond already open at 3, falls apart with no barrier once it's put there at 1 and splits at another bond first at 2. By the potential, the molecule splits at another bond first at 6 of 24 random bonds, so it may have easier ways to react."}, "the barrier at the bond with the lowest top": {"note": "Of the 7 bonds studied, the molecule falls apart from a start with the bond already open at 3, falls apart with no barrier once it's put there at 1 and splits at another bond first at 2. By the potential, the molecule splits at another bond first at 6 of 24 random bonds, so it may have easier ways to react."}, "the lowest energy of reaction": {"r²SCAN+rVV10": -0.14, "r²SCAN": 0.34, "rev-vdW-DF2": 0.11, "PBE0-D3(BJ)": -0.31, "note": "M and X stay bonded."}, "a typical top over the free gas": {"note": "Of the 3 typical bonds studied, the molecule falls apart from a start with the bond already open at 2."}, "a typical barrier": {"note": "None is given at a metal, where it would mostly measure dragging a bound molecule from another cation to a crowded bond."}, "a typical energy of reaction": {"r²SCAN+rVV10": 2.29, "r²SCAN": 2.74, "rev-vdW-DF2": 2.6, "PBE0-D3(BJ)": 1.88, "note": "It's over 3 bonds. The potential found a path of this reaction's own at only 6 of 24 random bonds. A doubt at one of them: With the gas taken from the path's start, the film relaxes to a form 0.40 eV over its first, so energies over the bare film may be too high by as much, and the barrier off by as much."}}, "methods_agree_on": {"the sign of the lowest energy of reaction": false, "the sign of a typical energy of reaction": true, "the order of their energies of reaction": false}, "bonds": [{"cell": 1, "atoms_M_and_X": [75, 32], "chosen_for": "being typical", "outcome": "With the bond already open, the molecule falls apart. It was let go from a structure that the potential had relaxed with the molecule held together, which is no minimum, and which r²SCAN+rVV10 at 400 eV puts about 5.2 eV over the free gas. ", "over_the_free_gas_and_the_bare_film_eV": {"products": {"r²SCAN+rVV10": 1.42, "r²SCAN": 1.86, "rev-vdW-DF2": 1.92, "PBE0-D3(BJ)": 0.94}}, "r²SCAN+rVV10": {"zero-point_energies_to_add_eV": {"products": 0.18}, "bare_film": {"M's_neighbours_Å": "O 2.02, O 2.07, O 2.08, O 2.08, O 2.12, O 2.17", "X's_neighbours_Å": "Sn 2.01, Sn 2.03, Sn 2.17", "angles_at_X_from_M_degrees": [101, 106], "distances_Å": {"M–X": 2.17}, "Bader_charges": {"M": 2.55, "X": -1.28}, "gap_at_Γ_eV": {"r²SCAN+rVV10": 1.26, "PBE0-D3(BJ)": 3.08}}, "products": {"distances_Å": {"M–X": 3.12, "M–Y": 2.59, "Y–H": 3.34, "X–H": 0.99}, "Bader_charges": {"M": 2.43, "X": -1.31, "Y": -0.49, "H": 0.64}, "Y's_neighbours_Å": "Sn 2.59, Sn 2.65, Sn 2.70, Sn 3.09", "other_bonds_changed": {"made": {"O–Sn(M)": 1, "O–Sn": 4, "Sn–Br(Y)": 2}, "parted": {"O–Sn": 5, "O–Sn(M)": 1}}, "gap_at_Γ_eV": {"r²SCAN+rVV10": 1.07, "PBE0-D3(BJ)": 2.84}}, "atoms_about_M_in_the_products_Å": "Sn(M) 0.00 0.00 0.00; O -1.21 -1.35 -0.81; O -0.33 1.68 1.07; O 1.49 -1.12 0.83; O -0.79 1.13 -1.59; O -1.01 -0.62 1.86; Br(Y) 1.86 0.01 -1.80; O(X) 2.46 1.86 0.50; O 1.65 0.52 2.94; Sn 1.33 2.36 2.09; H(H) 3.20 1.37 0.94; O 1.96 -2.73 -1.35; O 1.51 3.18 -1.63; Sn 3.26 2.29 -1.45; O 0.76 4.14 0.97; O 4.35 -1.02 1.41; O 4.54 0.86 -0.89; O 1.58 -1.56 -4.20; Sn 2.12 0.47 -4.40; Sn 3.65 -0.07 3.30; O 4.30 1.41 2.19; O 3.06 2.11 -3.54; O 3.86 -0.57 -3.87; Sn 5.65 0.54 0.72; Sn 4.61 3.50 2.33; O 5.81 2.67 0.87", "rates": {"25 °C": {"free_energy_of_reaction_eV": 2.08}, "400 °C": {"free_energy_of_reaction_eV": 2.71}, "900 °C": {"free_energy_of_reaction_eV": 3.54}}}}, {"cell": 1, "atoms_M_and_X": [95, 56], "chosen_for": "being typical", "outcome": "The path has one saddle. The products' lowest form is 0.80 eV under the path's own end.", "over_the_free_gas_and_the_bare_film_eV": {"before the top": {"r²SCAN+rVV10": 4.85, "r²SCAN": 5.3, "rev-vdW-DF2": 5.1, "PBE0-D3(BJ)": 4.4}, "top": {"r²SCAN+rVV10": 4.93, "r²SCAN": 5.38, "rev-vdW-DF2": 5.23, "PBE0-D3(BJ)": 4.44}, "products": {"r²SCAN+rVV10": 2.59, "r²SCAN": 3.05, "rev-vdW-DF2": 2.97, "PBE0-D3(BJ)": 2.1}}, "barrier_eV": {"r²SCAN+rVV10": 0.08, "r²SCAN": 0.08, "rev-vdW-DF2": 0.14, "PBE0-D3(BJ)": 0.04}, "r²SCAN+rVV10": {"zero-point_energies_to_add_eV": {"before the top": 0.09, "top": 0.05, "products": 0.17}, "top's_imaginary_wavenumber_with_the_rest_of_the_film_held_per_cm": 573, "bare_film": {"M's_neighbours_Å": "O 2.04, O 2.05, O 2.07, O 2.09, O 2.09, O 2.17", "X's_neighbours_Å": "Sn 2.05, Sn 2.05, Sn 2.10", "angles_at_X_from_M_degrees": [102, 130], "distances_Å": {"M–X": 2.05}, "Bader_charges": {"M": 2.55, "X": -1.29}, "gap_at_Γ_eV": {"r²SCAN+rVV10": 1.26, "PBE0-D3(BJ)": 3.08}}, "before the top": {"distances_Å": {"M–X": 2.57, "M–Y": 2.73, "Y–H": 1.44, "X–H": 2.35}, "Bader_charges": {"M": 2.52, "X": -1.29, "Y": -0.04, "H": 0.14}, "Y's_neighbours_Å": "H 1.44, Sn 2.56, Sn 2.73, Sn 3.18", "other_bonds_changed": {"made": {"O–Sn": 4, "O–Sn(M)": 1, "Sn–Br(Y)": 1}, "parted": {"O–Sn": 3}}, "gap_at_Γ_eV": {"r²SCAN+rVV10": 0.84, "PBE0-D3(BJ)": 2.52}}, "top": {"distances_Å": {"M–X": 2.79, "M–Y": 2.67, "Y–H": 1.46, "X–H": 1.8}, "Bader_charges": {"M": 2.51, "X": -1.28, "Y": -0.14, "H": 0.24}, "other_bonds_changed": {"made": {"O–Sn": 4, "O–Sn(M)": 1, "Sn–Br(Y)": 1}, "parted": {"O–Sn": 3}}, "gap_at_Γ_eV": {"r²SCAN+rVV10": 0.99, "PBE0-D3(BJ)": 2.66}}, "products": {"distances_Å": {"M–X": 3.24, "M–Y": 2.64, "Y–H": 3.05, "X–H": 1.02}, "Bader_charges": {"M": 2.48, "X": -1.33, "Y": -0.54, "H": 0.65}, "Y's_neighbours_Å": "Sn 2.64, Sn 2.74, Sn 3.09, Sn 3.24", "other_bonds_changed": {"made": {"O–Sn": 4, "O–Sn(M)": 1, "Sn–Br(Y)": 1}, "parted": {"O–Sn": 3}}, "gap_at_Γ_eV": {"r²SCAN+rVV10": 1.14, "PBE0-D3(BJ)": 2.81}}, "atoms_about_M_at_the_top_Å": "Sn(M) 0.00 0.00 0.00; O 0.73 0.84 -1.66; O -1.39 -1.25 -0.76; O -0.71 -0.85 1.72; O 1.40 -1.47 -0.67; O 1.74 0.11 1.34; O -2.12 1.09 -0.30; Br(Y) -0.47 1.62 2.07; O(X) 1.06 2.56 0.30; H(H) 0.09 2.93 1.77; Sn 2.70 1.87 1.18; O -1.09 3.31 -1.28; Sn 0.55 4.28 -0.49; O 1.28 3.75 -2.30; O -2.71 3.31 2.03; O 2.28 2.97 2.90; O 3.62 3.31 0.24; Sn -2.33 2.09 3.79; O -1.03 4.86 0.71; O -0.49 2.70 4.50; O 1.72 5.29 0.88", "rates": {"25 °C": {"log10_prefactor_per_s": 13.4, "log10_rate_once_there_per_s": 12.0, "log10_rate_at_1_bar_per_s": -79.4, "its_range_over_the_methods": [-87.0, -71.2], "free_energy_of_reaction_eV": 3.23}, "400 °C": {"log10_prefactor_per_s": 13.3, "log10_rate_once_there_per_s": 12.6, "log10_rate_at_1_bar_per_s": -32.5, "its_range_over_the_methods": [-35.9, -28.9], "free_energy_of_reaction_eV": 3.87}, "900 °C": {"log10_prefactor_per_s": 13.2, "log10_rate_once_there_per_s": 12.9, "log10_rate_at_1_bar_per_s": -16.4, "its_range_over_the_methods": [-18.4, -14.4], "free_energy_of_reaction_eV": 4.7}}}, "doubts": ["Some of these results are doubtful; see the notes after them."], "notes_on_the_results": {"doubts": ["With the gas taken from the path's start, the film relaxes to a form 0.40 eV over its first, so energies over the bare film may be too high by as much, and the barrier off by as much."]}}, {"cell": 2, "atoms_M_and_X": [77, 56], "chosen_for": "low products", "outcome": "With the bond already open, the molecule falls apart. It was let go from a structure that the potential had relaxed with the molecule held together, which is no minimum, and which r²SCAN+rVV10 at 400 eV puts about 2.4 eV over the free gas. ", "over_the_free_gas_and_the_bare_film_eV": {"products": {"r²SCAN+rVV10": -0.07, "r²SCAN": 0.43, "rev-vdW-DF2": 0.18, "PBE0-D3(BJ)": -0.21}}, "r²SCAN+rVV10": {"zero-point_energies_to_add_eV": {"products": 0.2}, "bare_film": {"M's_neighbours_Å": "O 1.98, O 2.01, O 2.03, O 2.11, O 2.12, O 2.19", "X's_neighbours_Å": "Sn 1.95, Sn 1.98", "angles_at_X_from_M_degrees": [125], "distances_Å": {"M–X": 1.98}, "Bader_charges": {"M": 2.57, "X": -1.23}, "gap_at_Γ_eV": {"r²SCAN+rVV10": 1.05, "PBE0-D3(BJ)": 2.87}}, "products": {"distances_Å": {"M–X": 3.63, "M–Y": 2.57, "Y–H": 2.54, "X–H": 0.99}, "Bader_charges": {"M": 2.45, "X": -1.27, "Y": -0.43, "H": 0.66}, "Y's_neighbours_Å": "Sn 2.57, Sn 2.64", "other_bonds_changed": {"made": {"O–Sn": 4, "O(X)–Sn": 1, "Sn–Br(Y)": 1}, "parted": {"O–Sn": 4}}, "gap_at_Γ_eV": {"r²SCAN+rVV10": 1.05, "PBE0-D3(BJ)": 2.8}}, "atoms_about_M_in_the_products_Å": "Sn(M) 0.00 0.00 0.00; O -0.73 -0.83 -1.66; O 0.89 0.84 1.59; O 0.25 1.64 -1.14; O 1.54 -1.32 0.36; O -1.95 1.28 0.45; Br(Y) -1.56 -1.29 1.58; O 1.94 -0.62 -2.06; O(X) -0.84 -3.53 -0.07; H(H) -1.79 -3.29 0.04; Sn 0.05 -3.37 1.78; O 1.72 -3.89 0.53; O 0.86 -3.98 -1.95; O -2.15 -3.46 -2.28; O -1.09 -2.97 3.85; O -3.66 -3.65 -0.04; O -2.01 -4.43 2.09; Sn -0.95 -4.95 -1.61; O -1.82 -6.08 -0.08; Sn -3.53 -5.30 1.01", "rates": {"25 °C": {"free_energy_of_reaction_eV": 0.6}, "400 °C": {"free_energy_of_reaction_eV": 1.25}, "900 °C": {"free_energy_of_reaction_eV": 2.09}}}, "doubts": ["Some of these results are doubtful; see the notes after them."], "notes_on_the_results": {"doubts": ["With the gas taken from the path's start, the film relaxes to a form 0.43 eV over its first, so energies over the bare film may be too high by as much."]}}, {"cell": 3, "atoms_M_and_X": [74, 27], "chosen_for": "a low top", "outcome": "Once put beside the bond, the molecule falls apart with no barrier. It was let go from a structure that the potential had relaxed with the molecule held together, which is no minimum, and which r²SCAN+rVV10 at 400 eV puts about 2.2 eV over the free gas. M and X stay bonded in the products.", "over_the_free_gas_and_the_bare_film_eV": {"products": {"r²SCAN+rVV10": 0.3, "r²SCAN": 0.76, "rev-vdW-DF2": 0.69, "PBE0-D3(BJ)": -0.02}}, "r²SCAN+rVV10": {"zero-point_energies_to_add_eV": {"products": 0.19}, "bare_film": {"M's_neighbours_Å": "O 1.93, O 1.99, O 2.01, O 2.02, O 2.10", "X's_neighbours_Å": "Sn 1.93, Sn 2.00", "angles_at_X_from_M_degrees": [128], "distances_Å": {"M–X": 1.93}, "Bader_charges": {"M": 2.5, "X": -1.23}, "gap_at_Γ_eV": {"r²SCAN+rVV10": 1.21, "PBE0-D3(BJ)": 3.02}}, "products": {"distances_Å": {"M–X": 2.16, "M–Y": 2.43, "Y–H": 2.57, "X–H": 0.98}, "Bader_charges": {"M": 2.46, "X": -1.3, "Y": -0.5, "H": 0.64}, "Y's_neighbours_Å": "Sn 2.43, Sn 3.12", "gap_at_Γ_eV": {"r²SCAN+rVV10": 0.87, "PBE0-D3(BJ)": 2.5}}, "atoms_about_M_in_the_products_Å": "Sn(M) 0.00 0.00 0.00; O -1.73 -0.40 0.90; O 1.10 -0.04 1.66; O 1.55 1.08 -0.68; O -0.98 1.88 -0.27; O(X) 1.25 -1.66 -0.61; Br(Y) -0.98 -0.75 -2.09; H(H) 1.43 -1.46 -1.55; Sn 0.87 -3.64 -0.23; O 1.85 -0.42 -3.28; O -0.48 1.85 -3.38; O 2.28 -3.09 1.12; O -3.03 -2.61 -1.07; O 3.94 -1.77 -1.54; O -2.69 -0.67 -3.91; O 1.87 -4.03 -2.03", "rates": {"25 °C": {"free_energy_of_reaction_eV": 0.96}, "400 °C": {"free_energy_of_reaction_eV": 1.59}, "900 °C": {"free_energy_of_reaction_eV": 2.4}}}}, {"cell": 3, "atoms_M_and_X": [80, 34], "chosen_for": "a low top", "outcome": "By DFT, the molecule splits at another bond first, so only these products are given, as DFT relaxed them from the potential's.", "over_the_free_gas_and_the_bare_film_eV": {"products": {"r²SCAN+rVV10": 0.56, "r²SCAN": 1.04, "rev-vdW-DF2": 0.81, "PBE0-D3(BJ)": 0.39}}, "r²SCAN+rVV10": {"zero-point_energies_to_add_eV": {"products": 0.18}, "bare_film": {"M's_neighbours_Å": "O 1.92, O 2.03, O 2.04, O 2.11, O 2.23, O 2.28", "X's_neighbours_Å": "Sn 2.02, Sn 2.08, Sn 2.23", "angles_at_X_from_M_degrees": [99, 147], "distances_Å": {"M–X": 2.23}, "Bader_charges": {"M": 2.54, "X": -1.29}, "gap_at_Γ_eV": {"r²SCAN+rVV10": 1.21, "PBE0-D3(BJ)": 3.02}}, "products": {"distances_Å": {"M–X": 2.74, "M–Y": 2.69, "Y–H": 3.31, "X–H": 0.99}, "Bader_charges": {"M": 2.46, "X": -1.31, "Y": -0.48, "H": 0.65}, "Y's_neighbours_Å": "Sn 2.69, Sn 2.87, Sn 3.16", "other_bonds_changed": {"made": {"Sn–Br(Y)": 1}}, "gap_at_Γ_eV": {"r²SCAN+rVV10": 0.61, "PBE0-D3(BJ)": 2.18}}, "atoms_about_M_in_the_products_Å": "Sn(M) 0.00 0.00 0.00; O 0.79 -1.72 0.36; O -1.82 -0.90 0.29; O 1.56 1.18 0.66; O -0.84 1.86 -0.26; O -0.38 0.08 2.20; Br(Y) 1.80 0.00 -1.99; O(X) -1.38 -0.42 -2.33; H(H) -1.16 -1.36 -2.57; Sn -3.03 -1.09 -1.25; O 0.83 -2.81 -2.73; O -1.61 2.28 -3.19; O -3.84 0.74 -1.67; O 4.24 -0.08 -0.35; O 0.38 0.64 -4.21; O -2.52 -2.69 -2.21; Sn -1.60 0.44 -4.25; Sn 0.98 -1.43 -4.34; O -1.05 -1.48 -4.73; O 4.16 -1.42 -2.60", "rates": {"25 °C": {"free_energy_of_reaction_eV": 1.21}, "400 °C": {"free_energy_of_reaction_eV": 1.82}, "900 °C": {"free_energy_of_reaction_eV": 2.62}}}, "doubts": ["It isn't known whether the film goes back to what it was once the gas is taken away."]}, {"cell": 3, "atoms_M_and_X": [80, 39], "chosen_for": "a low top", "outcome": "By DFT, the molecule splits at another bond first, so only these products are given, as DFT relaxed them from the potential's. M and X stay bonded in the products.", "over_the_free_gas_and_the_bare_film_eV": {"products": {"r²SCAN+rVV10": 0.45, "r²SCAN": 0.93, "rev-vdW-DF2": 0.58, "PBE0-D3(BJ)": 0.32}}, "r²SCAN+rVV10": {"zero-point_energies_to_add_eV": {"products": 0.14}, "bare_film": {"M's_neighbours_Å": "O 1.92, O 2.03, O 2.04, O 2.11, O 2.23, O 2.28", "X's_neighbours_Å": "Sn 2.04, Sn 2.07, Sn 2.27", "angles_at_X_from_M_degrees": [100, 121], "distances_Å": {"M–X": 2.04}, "Bader_charges": {"M": 2.54, "X": -1.26}, "gap_at_Γ_eV": {"r²SCAN+rVV10": 1.21, "PBE0-D3(BJ)": 3.02}}, "products": {"distances_Å": {"M–X": 2.16, "M–Y": 2.66, "Y–H": 3.23, "X–H": 1.04}, "Bader_charges": {"M": 2.45, "X": -1.28, "Y": -0.45, "H": 0.66}, "Y's_neighbours_Å": "Sn 2.66, Sn 2.75, Sn 3.24", "other_bonds_changed": {"made": {"O–Sn": 1, "Sn–Br(Y)": 1}, "parted": {"O–Sn": 1, "O–Sn(M)": 1}}, "gap_at_Γ_eV": {"r²SCAN+rVV10": 0.8, "PBE0-D3(BJ)": 2.4}}, "atoms_about_M_in_the_products_Å": "Sn(M) 0.00 0.00 0.00; O 0.73 -1.75 0.39; O -1.85 -0.77 0.26; O 1.55 1.18 0.64; O(X) -0.62 2.03 -0.36; O -0.40 0.12 2.19; Br(Y) 1.71 -0.10 -2.04; H(H) -0.10 2.43 -1.17; O -1.79 0.42 -2.21; Sn 0.65 2.96 1.05; O 0.90 3.29 -2.00; O 0.88 -2.84 -2.70; O -3.39 2.24 0.42; O 4.09 -0.14 -0.31; O 0.21 0.75 -4.12; Sn -3.02 2.52 -1.68; Sn 0.87 -1.45 -4.29; O -0.63 4.46 1.09; Sn 1.09 2.54 -3.81; O -2.01 2.94 -3.36; O 4.22 -1.36 -2.57", "rates": {"25 °C": {"free_energy_of_reaction_eV": 1.06}, "400 °C": {"free_energy_of_reaction_eV": 1.69}, "900 °C": {"free_energy_of_reaction_eV": 2.51}}}}, {"cell": 3, "atoms_M_and_X": [80, 65], "chosen_for": "a low top and low products", "outcome": "r²SCAN+rVV10's search for the path failed here. The products didn't come to rest. A separate relaxation, from the potential's products, did converge, and only those products are given. M and X stay bonded in the products.", "over_the_free_gas_and_the_bare_film_eV": {"products": {"r²SCAN+rVV10": -0.14, "r²SCAN": 0.34, "rev-vdW-DF2": 0.11, "PBE0-D3(BJ)": -0.31}}, "r²SCAN+rVV10": {"zero-point_energies_to_add_eV": {"products": 0.18}, "bare_film": {"M's_neighbours_Å": "O 1.92, O 2.03, O 2.04, O 2.11, O 2.23, O 2.28", "X's_neighbours_Å": "Sn 1.92, Sn 1.96", "angles_at_X_from_M_degrees": [140], "distances_Å": {"M–X": 1.92}, "Bader_charges": {"M": 2.54, "X": -1.24}, "gap_at_Γ_eV": {"r²SCAN+rVV10": 1.21, "PBE0-D3(BJ)": 3.02}}, "products": {"distances_Å": {"M–X": 2.07, "M–Y": 2.6, "Y–H": 3.84, "X–H": 0.98}, "Bader_charges": {"M": 2.46, "X": -1.3, "Y": -0.42, "H": 0.66}, "Y's_neighbours_Å": "Sn 2.60, Sn 2.77", "other_bonds_changed": {"made": {"Sn–Br(Y)": 1}}, "gap_at_Γ_eV": {"r²SCAN+rVV10": 0.82, "PBE0-D3(BJ)": 2.42}}, "atoms_about_M_in_the_products_Å": "Sn(M) 0.00 0.00 0.00; O -0.80 1.86 0.18; O -1.65 -1.01 0.72; O(X) 0.90 -1.73 0.71; O 1.57 1.00 1.00; O -1.28 -0.20 -1.70; H(H) 0.70 -1.83 1.66; Br(Y) 2.03 -0.28 -1.60; O -0.23 -0.10 2.71; Sn -1.81 -1.30 2.77; O 0.49 0.57 -3.66; Sn 1.26 -3.52 -0.29; O 0.97 -2.97 -2.25; O -0.66 -4.09 0.20; Sn 1.05 -1.54 -3.85; O -0.51 -2.83 3.20; O 4.34 -0.24 0.12; O 3.15 -1.42 2.66; O 3.16 -3.09 0.28; O 1.48 -4.28 1.68; O 4.42 -1.50 -2.17", "rates": {"25 °C": {"free_energy_of_reaction_eV": 0.51}, "400 °C": {"free_energy_of_reaction_eV": 1.15}, "900 °C": {"free_energy_of_reaction_eV": 1.96}}}}, {"cell": 3, "atoms_M_and_X": [101, 35], "chosen_for": "being typical", "outcome": "With the bond already open, the molecule falls apart. It was let go from a structure that the potential had relaxed with the molecule held together, which is no minimum, and which r²SCAN+rVV10 at 400 eV puts about 4.8 eV over the free gas. ", "over_the_free_gas_and_the_bare_film_eV": {"products": {"r²SCAN+rVV10": 2.85, "r²SCAN": 3.32, "rev-vdW-DF2": 2.9, "PBE0-D3(BJ)": 2.61}}, "r²SCAN+rVV10": {"zero-point_energies_to_add_eV": {"products": 0.18}, "bare_film": {"M's_neighbours_Å": "O 1.97, O 1.98, O 2.03, O 2.06, O 2.07", "X's_neighbours_Å": "Sn 2.06, Sn 2.07, Sn 2.11", "angles_at_X_from_M_degrees": [119, 131], "distances_Å": {"M–X": 2.06}, "Bader_charges": {"M": 2.54, "X": -1.3}, "gap_at_Γ_eV": {"r²SCAN+rVV10": 1.21, "PBE0-D3(BJ)": 3.02}}, "products": {"distances_Å": {"M–X": 3.09, "M–Y": 2.89, "Y–H": 2.42, "X–H": 1.0}, "Bader_charges": {"M": 2.49, "X": -1.33, "Y": -0.51, "H": 0.65}, "Y's_neighbours_Å": "Sn 2.57, Sn 2.89, Sn 2.90, Sn 3.12", "other_bonds_changed": {"made": {"O–Sn": 1, "Sn–Br(Y)": 2}, "parted": {"O–Sn": 2}}, "gap_at_Γ_eV": {"r²SCAN+rVV10": 0.88, "PBE0-D3(BJ)": 2.51}}, "atoms_about_M_in_the_products_Å": "Sn(M) 0.00 0.00 0.00; O -1.05 1.26 1.13; O 1.65 1.04 0.50; O 0.77 -1.86 0.35; O -1.26 -1.13 -1.17; O 0.69 0.30 -1.93; H(H) -0.74 0.37 2.34; Br(Y) -2.13 -1.37 1.40; O(X) -0.26 -0.11 3.08; Sn -0.76 -3.02 -0.54; Sn -3.51 0.78 1.12; Sn -1.11 3.19 1.77; O 1.88 -1.76 3.06; O -0.75 -3.39 2.44; Sn 0.01 -2.15 3.76; O -2.29 -4.11 0.26; Sn 0.02 1.17 4.59; O -0.70 2.82 3.75; O 2.01 1.32 4.32; O -3.88 0.04 3.07; O -4.89 -0.81 0.56; O 0.70 -0.84 5.23; O -1.73 -1.99 4.82; O -1.99 0.89 5.14; O -4.13 -3.08 2.29", "rates": {"25 °C": {"free_energy_of_reaction_eV": 3.5}, "400 °C": {"free_energy_of_reaction_eV": 4.15}, "900 °C": {"free_energy_of_reaction_eV": 4.99}}}}], "run_times": ["r²SCAN+rVV10 relaxation of the film alone, in VASP, 3 runs (105 atoms): 371 to 529 s each on 16 vCPUs (AMD EPYC).", "a search for the reaction's paths with the learned potential PET-MAD and D3(BJ), 3 runs (107 atoms): 10,640 to 10,844 s each on 8 vCPUs (AMD EPYC).", "r²SCAN+rVV10 search for the saddle and its two sides, in VASP, with the learned potential PET-MAD choosing the steps, 8 runs (107 atoms): 1,194 to 8,190 s each on 16 vCPUs (AMD EPYC, Intel Xeon).", "r²SCAN+rVV10 relaxation of the products, in VASP, with the learned potential PET-MAD choosing the steps, 8 runs (107 atoms): 394 to 757 s each on 16 vCPUs (AMD EPYC, Intel Xeon).", "single points in r²SCAN+rVV10, then rev-vdW-DF2, then r²SCAN, then PBE0-D3(BJ), in VASP, 14 runs (2 to 107 atoms): 338 to 13,129 s each on 16 vCPUs (AMD EPYC, Intel Xeon).", "r²SCAN+rVV10 vibrations of the reacting atoms, by finite differences, in VASP, 18 runs (105 to 107 atoms): 1,454 to 5,000 s each on 16 vCPUs (AMD EPYC, Intel Xeon).", "r²SCAN+rVV10 single points with no spin, opposed spins and as a triplet, in VASP, 9 runs (107 atoms): 1,470 to 4,923 s each on 16 vCPUs (AMD EPYC, Intel Xeon).", "r²SCAN+rVV10 relaxation of the film once the gas is taken out, in VASP, with the learned potential PET-MAD choosing the steps, 8 runs (105 atoms): 686 to 7,102 s each on 16 vCPUs (AMD EPYC, Intel Xeon).", "r²SCAN+rVV10 relaxation and vibrations of the free gas, in VASP (2 atoms): 370 s on 16 vCPUs (AMD EPYC)."]}